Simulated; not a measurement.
{"formula": "Ca3IrGa3Ge2", "space_group": "P-62m", "property": "Bader charges", "method": {"name": "r²SCAN, with Bader's analysis of the density", "program": "our DFT code", "known_error": "In our tests on over 100 crystals, our DFT code's and VASP's mean charges of an element differed by 0.01 e in the median, and by about 0.3 e at most, in perchlorates, where our DFT code's match a calculation with all the electrons."}, "notes": ["A Bader charge is not an oxidation state: in a salt it's usually smaller, and in an alloy it also counts how the atoms share the space.", "Our own script averages the atoms' charges, and gives any maximum of the density on a bond between two like atoms of a non-metal or metalloid to those atoms.", "Electrons between the atoms, as in an electride, count as an atom's unless the density has a maximum there.", "The values leave out spin–orbit coupling."], "values": {"mean_charges_e": {"Ca": 1.34, "Ir": -1.56, "Ga": 0.07, "Ge": -1.34}, "mean_basin_volumes_Å3": {"Ca": 13.4, "Ir": 27.3, "Ga": 18.4, "Ge": 28.7}}, "structure": {"cell": {"a": 6.935, "c": 4.322}, "sites": [["Ca", "3f", 0.4213, 0, 0], ["Ir", "1a", 0, 0, 0], ["Ga", "3g", 0.7706, 0, 0.5], ["Ge", "2d", "1/3", "2/3", 0.5]], "relaxed_in": "r²SCAN", "starting_structure": "a calculated one from the Alexandria database"}, "ground_state": {"method": "r²SCAN", "program": "our DFT code", "energy_above_hull_meV_per_atom": 48, "magnetic_order": "none"}, "run_times": {"this_property": ["Our DFT code, r²SCAN single point with Bader charges (9 atoms, 588 k-points): 39 s on 4 vCPUs (AMD EPYC)."]}}